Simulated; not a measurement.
{"formula": "Ta2B", "space_group": "I4/mcm", "property": "surface energy and work function", "of": {"face": "(1 0 1)", "termination": "Ta, with B at 0.31 Å beneath it as cut"}, "method": {"name": "r²SCAN on a slab", "program": "dft", "known_error": "In our r²SCAN tests, work functions were 0.2 eV too low on average and up to 0.7 (37 faces of 16 crystals), and five elements' mean surface energies within 21% of measurement; compounds' are untested."}, "notes": ["The surface stress is rough: in our test on one face of a metal, it went from 0.8 to 1.9 N/m with the mesh and the thickness.", "The cut breaks 41.1 Ta–Ta (2.73 to 3.10 Å) and 18.3 Ta–B (2.48 Å) bonds per nm², besides 4.6 B–B (2.43 Å) contacts, for the two new faces together.", "The slab is bare and stoichiometric. A learned potential (PET-OMat) chose its cut and starting positions, from which r²SCAN relaxed it, with its middle held. A reconstruction may have been missed, and no other thickness was tried.", "The values leave out spin–orbit coupling."], "values": {"surface_energy_J_per_m2": 3.36, "work_function_eV": 3.56, "tensile_surface_stress_averaged_over_directions_N_per_m": 3.6, "outer_atoms_move_out_from_slab_middle_A": {"Ta": -0.1}}, "structure": {"cell": {"a": 5.789, "c": 4.862}, "sites": [["Ta", "8h", 0.1667, 0.6667, 0], ["B", "4a", 0, 0, 0.25]], "relaxed_in": "r²SCAN", "starting_structure": "a measured one from the Crystallography Open Database", "slab": {"atoms": 24, "thickness_A": 14.9, "surface_cell": {"a": 4.76, "b": 4.76, "gamma": 105.1}}}, "ground_state": {"method": "r²SCAN", "program": "dft", "energy_above_hull_meV_per_atom": 33, "magnetic_order": "none"}, "run_times": {"this_property": ["The learned potential PET-OMat, first guess at the structure, which DFT may not use (6 atoms): 7 s on 4 vCPUs (Intel Xeon).", "The learned potential PET-OMat, screening and relaxations of candidate slabs, 4 runs (at most 112 atoms): from 28 s (1 face) to 3.2 min (13 faces) on 16 vCPUs (AMD EPYC), summing to 5.4 min.", "r²SCAN relaxation in a fixed cell, 4 runs (cell with vacuum): from 81 s (24 atoms, 64 k-points, 4 steps) to 11 min (60 atoms, 32 k-points, 6 steps) on 16 vCPUs, summing to 16 min.", "r²SCAN single point, 5 runs: from 23 s (24 atoms, 144 k-points, cell with vacuum) to 90 s (60 atoms, 60 k-points, cell with vacuum) on 16 vCPUs, summing to 3.4 min.", "r²SCAN single point, 3 runs (6 atoms): from 15 s (2,304 k-points) to 71 s (2,760 k-points) on 4 vCPUs, summing to 1.7 min.", "Together these used 6.6 vCPU-hours.", "These runs were for 4 cuts of its faces together."]}}